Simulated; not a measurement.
{"formula": "Rb2PbSnO4", "space_group": "Pmn2_1", "property": "relaxed structure and formation energy", "method": {"name": "r²SCAN", "program": "dft", "known_error": "On oxides and halides in our tests, it missed measured formation enthalpies by 0.07 eV per atom and volumes by 1% on average. Its competing phases and elements may have used any of our builds. Put on one zero, their energies agreed within 0.13 meV per atom in nine of ten, but about one magnetic run in fifty ended in another state."}, "notes": ["A learned potential took the relaxation's first steps, and DFT finished it. No distortion of lower symmetry was looked for, except any that an order of spins or orbitals brings, so the crystal may be unstable against one.", "The values with spin–orbit coupling rest on a further run, with no atom moved. All the others leave it out. In our tests on four compounds of Pb, formation energies lay 0.12 eV per atom below measured enthalpies on average without the coupling, and 0.03 below with it.", "The hull is built from a list of measured and predicted phases of these elements, in the same method. Most of those were relaxed by a learned potential and then loosely by DFT, which in a few left the potential's cell as it was.", "Without spin–orbit coupling, which lowers free atoms of Tl, Pb, Bi and Po, the cohesive energy is too high.", "A label such as O1 counts that element's sites, in the structure's order.", "The formation energy is relative to bcc Rb, fcc Pb, grey Sn and O₂ molecules.", "Our list of phases has no other structure of this formula, so none was compared.", "The gap in r²SCAN is typically 20 to 30% too narrow, by our tests.", "With spin–orbit coupling a gap in r²SCAN is usually too narrow, so it needn't be nearer the real one than the gap without."], "structure": {"cell": {"a": 8.334, "b": 7.097, "c": 5.911}, "sites": [["Rb", "4b", 0.2413, 0.1784, 0], ["Pb", "2a", 0, 0.704, 0.004], ["Sn", "2a", 0, 0.3614, 0.5242], ["O", "2a", 0, 0.4271, 0.8524], ["O", "2a", 0, 0.6028, 0.3557], ["O", "4b", 0.1992, 0.2211, 0.4802]], "relaxed_in": "r²SCAN", "before_relaxation": {"source": "a calculated one from the Alexandria database", "space_group": "Pmn2_1", "cell": {"a": 8.373, "b": 7.296, "c": 6.029}, "sites": [["Rb", "4b", 0.2447, 0.176, 0], ["Pb", "2a", 0, 0.6867, 0.0074], ["Sn", "2a", 0, 0.3559, 0.525], ["O", "2a", 0, 0.4126, 0.8539], ["O", "2a", 0, 0.5973, 0.3637], ["O", "4b", 0.2011, 0.2184, 0.4758]]}}, "values": {"formation_energy_eV_per_atom": -1.557, "energy_above_hull_meV_per_atom": 77, "cohesive_energy_eV_per_atom": 3.92, "band_gap_eV": 2.99, "gap_is_direct": true, "least_direct_gap_eV": 2.99, "density_g_per_cm3": 5.33, "volume_Å3_per_atom": 21.85, "magnetic_order": "none", "formation_energy_with_spin_orbit_eV_per_atom": -1.524, "band_gap_with_spin_orbit_eV": 2.84, "least_direct_gap_with_spin_orbit_eV": 2.84, "dimensions_of_bonding": 3, "is_polar": true, "nearest_neighbours_Å": {"Sn–O": 1.95, "Pb–O": 2.16, "Rb–O": 2.79}, "neighbours": {"Rb": "5 O at 2.79 to 3.11 Å", "Pb": "4 O (1 at 2.16, 1 at 2.20 and 2 at 2.57 Å, the nearest two 95° apart) [PbO₄, with angles of 95, 97, 100 and 155°]", "Sn": "4 O (2 at 1.95, 1 at 1.98 and 1 at 2.00 Å) [SnO₄ tetrahedron, angles 104 to 116°]", "O1": "1 Sn at 2.00 Å, 1 Pb at 2.16 Å (Sn–O–Pb 128°) and 2 Rb at 2.81 Å", "O2": "1 Sn at 1.98 Å, 1 Pb at 2.20 Å (Sn–O–Pb 139°) and 2 Rb at 2.79 Å", "O3": "1 Sn at 1.95 Å, 1 Pb at 2.57 Å (Sn–O–Pb 136°) and 3 Rb (2 at 2.88 and 1 at 3.11 Å)"}, "shortest_distances_of_other_pairs_Å": {"Rb–Sn": 3.69, "Rb–Pb": 3.73, "Pb–Sn": 3.74, "Rb–Rb": 3.9}, "lowest_mixture_of_other_formulas": [{"formula": "Rb2Pb2O3", "space_group": "I2_13", "share_of_atoms": 0.438, "formation_energy_eV_per_atom": -1.395, "structure_is_from": "the Materials Project"}, {"formula": "Rb2Sn3O7", "space_group": "Pnma", "share_of_atoms": 0.375, "formation_energy_eV_per_atom": -1.851, "structure_is_from": "the Materials Project"}, {"formula": "Rb2SnO3", "space_group": "Cmc2_1", "share_of_atoms": 0.188, "formation_energy_eV_per_atom": -1.756, "structure_is_from": "the Materials Project"}], "energy_above_that_mixture_meV_per_atom": 77}, "notes_on_the_results": {"notes": ["Through its 4 O, Pb shares corners with 4 Sn. Through its 4 O, Sn shares corners with 4 Pb. That count leaves out Rb.", "No moments survive from a start with parallel spins.", "The band gap is direct, at a point near k = (0.47, 0.5, 0). Here k is in the reciprocal axes of the conventional cell."]}, "run_times": {"relaxation_and_ground_state": ["The learned potential PET-MAD, first guess at the structure, which DFT may not use (16 atoms): 12 s on 4 vCPUs (AMD EPYC).", "r²SCAN single point, 3 runs (16 atoms): from 13 s (24 k-points) to 44 s (120 k-points) on 4 vCPUs (Intel Xeon), summing to 1.7 min.", "r²SCAN relaxation (16 atoms, 36 k-points, 6 steps): 39 s on 4 vCPUs (Intel Xeon).", "r²SCAN single point with band energies (16 atoms, 36 k-points, bands at 56 k-points): 15 s on 16 vCPUs (Intel Xeon).", "r²SCAN single point with band energies, 5 runs (16 atoms, 36 k-points): from 23 s (bands at 7 k-points) to 28 s (bands at 9 k-points) on 4 vCPUs (Intel Xeon), summing to 2.1 min.", "r²SCAN+SOC single point with band energies, 2 runs (16 atoms, 24 k-points): 20 s (bands at 15 k-points) and 27 s (with a search for the band edges over many further k-points) on 16 vCPUs (Intel Xeon).", "Together these used 35 vCPU-minutes."]}}